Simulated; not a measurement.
{"material": "amorphous Si₇₉Al₁₁Zn₁₀ oxide", "nominal_atomic_percent": {"Al": 3.87, "O": 64.85, "Si": 27.77, "Zn": 3.51}, "how_its_cells_were_made": "The learned potential PET-MAD-S 1.6 cooled 6 melts of about 101 atoms (starting temperature 3900 to 4500 K) at 85 to 99 K/ps, with its pressure corrected to DFT's, to 45% of their starting temperature, and then to 300 K in a few ps. VASP, in r²SCAN+rVV10 without spin, then relaxed each glass's atoms and volume at 0 K. Springs kept the hot anions from pairing. So fast a quench leaves more disorder than a real glass has, and the composition may really crystallise or unmix.", "cells": 6, "density": {"method": "The volume that VASP's r²SCAN+rVV10 gave after the learned potential's quench.", "known_error": "It was 4% from the measured density (root mean square) in 45 oxide glasses and dense films.", "caution": "Some of these results are doubtful; see the notes after them.", "g_per_cm3": 2.48, "notes_on_the_results": {"caution": ["In cell 4, 10% of the volume lies over 2.2 Å from any atom, where another cell of this glass has 3%. Such holes can put the density, the conductivity and the dielectric constants far under a dense film's."]}}, "thermal_conductivity": {"method": "Calculated by the harmonic theory of Allen and Feldman, in r²SCAN+rVV10 without spin, by our plane-wave PAW DFT code. That relaxed each cell's atoms again at its volume, to 0.003 eV/Å, and found its force constants by perturbation theory, at 500 eV and Γ. They were interpolated to 4×4×4 wavevectors, with the long-ranged forces of the Born charges. A mode's diffusivity sums its couplings to the others by the heat flux, and we gave that sum's delta function a Gaussian's standard deviation of 1.4 to 1.5 meV, which is four spacings of the lower half of the modes. The modes have Bose–Einstein statistics, and the structure is frozen at every temperature. Anharmonicity, the long free paths of sound waves, any electrons' heat and a film's interfaces are left out.", "known_error": "It usually reads low, and it failed its check on films. For about 55 bulk oxide glasses at room temperature, it gave a median 0.8 of the measured value, and 0.65 to 1.1 for eight in ten. About a quarter of those were measured as diffusivities, which we multiplied by our own heat capacities. For 19 oxide and nitride films the median was 0.8 too, but that range was 0.5 to 1.6, and it predicted the changes between one laboratory's films no better than assuming none. In–Zn and In–Ga–Zn oxides read 0.45 to 0.75, and no oxide of Hf or Zr could be checked. Other temperatures are nearly unchecked, and the cold values can be much lower still, as Si₃N₄'s was at 100 K.", "numerical_tests": "In tests on three to fourteen oxide cells each, other k-points, a higher cutoff or HSE06 moved the value at 300 K by under 2%. Twice the atoms moved Al₂O₃'s by 2%, and SiO₂'s by −1 ± 8%. VASP's force constants, with our own sum, agreed within 3% in two cells.", "cautions": ["Some of these results are doubtful; see the notes after them."], "at_300_k_w_per_m_k": 0.858, "its_standard_error_over_the_cells": 0.03, "by_cell_at_300_k_w_per_m_k": {"1": 0.915, "2": 0.882, "3": 0.729, "4": 0.805, "5": 0.875, "6": 0.944}, "thermal_diffusivity_at_300_k_mm2_per_s": 0.489, "by_temperature_w_per_m_k": {"100 K": 0.435, "150 K": 0.598, "200 K": 0.712, "250 K": 0.796, "300 K": 0.858, "400 K": 0.945, "500 K": 1.0, "600 K": 1.04}, "notes_on_the_results": {"cautions": ["In cell 6, some interpolated modes away from Γ are imaginary, and are left out."]}}, "minimum_thermal_conductivity": {"method": "Cahill and Pohl's formula, for comparison, with the speeds of sound from Voigt's averages of VASP's r²SCAN+rVV10 elastic constants. For those a learned potential proposed how the ions follow a strain.", "known_error": "For about 75 oxides and nitrides, the value at 300 K was a median 1.0 times the measured one, and 0.7 to 1.6 for eight in ten. Such cells' Young's moduli average about a fifth under the measured ones, so the speeds are probably a tenth low.", "longitudinal_and_transverse_speeds_km_per_s": [5.48, 3.3], "at_300_k_w_per_m_k": 1.0, "at_high_temperature_w_per_m_k": 1.1}, "thermodynamics": {"method": "Our harmonic sums over the same r²SCAN+rVV10 modes of our DFT code, at constant volume.", "known_error": "They weren't checked against measurements. They leave out anharmonicity, expansion, the glass transition and the configurational entropy.", "heat_capacity_j_per_g_k": {"100 K": 0.262, "150 K": 0.404, "200 K": 0.523, "250 K": 0.623, "300 K": 0.707, "400 K": 0.834, "500 K": 0.92, "600 K": 0.979}, "vibrational_entropy_at_300_k_j_per_k_and_mole_of_atoms": 14.9, "zero_point_energy_mev_per_atom": 100.0}, "vibrations": {"method": "Our sums over the same harmonic r²SCAN+rVV10 modes and Allen–Feldman diffusivities of our DFT code, with the cells pooled. A participation ratio is 1 where all atoms share a mode's energy equally.", "known_error": "They weren't checked against measurements. In four cells of various glasses, VASP's wavenumbers agreed within about 5 cm⁻¹ (root mean square). So small a cell describes the lowest band poorly, and overstates a localised mode's participation ratio.", "columns": ["per cent of the modes", "their mean diffusivity in mm²/s", "per cent of the conductivity at 300 K", "their mean participation ratio at Γ", "per cent of the infrared intensity at Γ, by the Born charges of every cell"], "by_wavenumber_per_cm": {"0 to 100": [6.8, 0.838, 19.0, 0.32, 0.2], "100 to 200": [12.5, 0.702, 28.3, 0.45, 0.7], "200 to 300": [11.7, 0.545, 19.1, 0.47, 1.3], "300 to 400": [13.2, 0.421, 14.9, 0.48, 4.5], "400 to 500": [11.3, 0.31, 8.2, 0.44, 9.4], "500 to 600": [6.1, 0.248, 2.9, 0.32, 3.9], "600 to 700": [5.4, 0.32, 2.7, 0.34, 4.2], "700 to 800": [6.6, 0.27, 2.3, 0.29, 6.0], "800 to 900": [6.1, 0.149, 0.9, 0.21, 7.7], "900 to 1000": [3.6, 0.067, 0.2, 0.08, 11.0], "1000 to 1100": [8.1, 0.17, 0.8, 0.18, 34.8], "1100 to 1200": [6.7, 0.263, 0.7, 0.19, 13.2], "1200 to 1300": [2.0, 0.236, 0.2, 0.09, 3.2]}}, "dielectric_response": {"method": "Perturbation theory in r²SCAN+rVV10 by our DFT code, on a shifted 2×2×2 mesh, with the ions' part from the harmonic modes at Γ. One soft mode can dominate that part in a cell, so these are medians over every cell.", "known_error": "These weren't themselves checked against measurements. In 356 oxide cells both constants were a median 2% above those of a method in VASP, whose static constant erred by about 25% against measured oxides. That one was 1.6 to 1.8 times too high for five of nine films with much La or Zr, and only 0.4 to 0.6 of the four highest measured constants, those of Nb₂O₅, SrTa₂O₆, LaLuO₃ and a bismuth borate.", "electronic_dielectric_constant": 2.29, "static_dielectric_constant": 4.63, "mean_born_charges_e": {"Al": 2.61, "O": -1.62, "Si": 3.17, "Zn": 1.95}}, "run_times": ["r²SCAN+rVV10 relaxation, perturbation theory with a field and Allen–Feldman sums in our DFT code, 6 runs (100 to 102 atoms): 422 to 697 s each on 16 vCPUs (AMD EPYC)."]}